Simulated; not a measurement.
{"formula": "CaMg14Si", "space_group": "Amm2", "property": "optical response and colour of a metal", "method": {"name": "r²SCAN", "program": "dft", "known_error": "In our tests on 21 metals, its reflectance near 633 nm missed the measured one by 4 percentage points in the median, but by 19 to 28 in copper, TiN and AuAl₂, and in an earlier test by 38 in VN."}, "notes": ["The spectrum is that of independent particles, without local fields or spin–orbit coupling. The free electrons' damping isn't calculated, but taken as 0.1 eV. The transitions between bands are smeared by 0.1 eV, and their lifetimes, which would smooth peaks and dips, are left out.", "A reflectance is a flat surface's at normal incidence, and the colour is that of its mirror reflection in daylight. They and ε are means over polarisations. The film is free-standing and has that mean ε, and the sunlight is AM1.5G. The sphere is far smaller than the wavelength, and a value for a range is a mean over photon energy.", "The lowest plasmon is taken as the first energy at which ε₁ rises through zero with an ε₂ under 2, or under 5 if that zero is sharp. The strongest peak of energy loss can lie far higher. Over 8 eV ε₁ often grazes zero, so the plasmon can be many eV wide, and another zero could have counted. Its energy hasn't been tested against measurement."], "caution": "The crystal's structure or ground state is in some doubt; see the notes after the results.", "values": {"unscreened_plasma_energy_of_free_electrons_eV": 4.39, "least_unscreened_plasma_energy_over_polarisations_eV": 4.1, "polarisation_of_plasmon_and_onset": "along c", "lowest_plasmon_eV": 11.32, "interband_onset_eV": null, "reflectance_percent": {"450 nm": 85, "550 nm": 85, "633 nm": 85, "650 nm": 85}, "permittivity_at_633_nm": {"ε1": -28, "ε2": 14}, "interband_ε2": {"0.5 eV": 166, "0.75 eV": 106, "1 eV": 72, "1.25 eV": 45, "1.5 eV": 29, "2 eV": 13, "3 eV": 4.3, "5 eV": 1.1}, "plasmonic_quality_−ε1/ε2_at_633_nm": 1.9, "colour_CIELAB": {"L*": 94, "a*": 0, "b*": 0, "C*": 0}, "sunlight_absorbed_by_an_opaque_piece_percent": 16, "daylight_through_a_10_nm_film_percent": 23, "width_of_hyperbolic_range_eV": 0.0, "absorption_of_a_small_sphere_in_water_um2_per_um3": {"400 to 700 nm": 7.9, "700 to 1350 nm": 1.7}, "mean_interband_ε2_from_800_to_2500_nm": 77}, "structure": {"cell": {"a": 10.306, "b": 6.22, "c": 11.346}, "sites": [["Ca", "2a", 0, 0, 0], ["Mg", "2b", 0.5, 0, 0.0115], ["Mg", "2b", 0.5, 0, 0.5077], ["Mg", "4c", 0.229, 0, 0.3556], ["Mg", "4c", 0.2602, 0, 0.8445], ["Mg", "4d", 0, 0.2415, 0.748], ["Mg", "4e", 0.5, 0.2447, 0.2606], ["Mg", "8f", 0.253, 0.2482, 0.5999], ["Si", "2a", 0, 0, 0.5258]], "relaxed_in": "r²SCAN", "starting_structure": "a calculated one from the Alexandria database"}, "ground_state": {"method": "r²SCAN", "program": "dft", "energy_above_hull_meV_per_atom": 107, "magnetic_order": "none"}, "notes_on_the_results": {"notes": ["The free electrons' plasma energy is 4.39 eV (4.1 along a, 4.4 along b and 4.6 along c). The plasmon is given for light polarised along c, where the crystal conducts best. With the transitions between bands, the lowest plasmon lies at 11.32 eV, where that polarisation's ε₁ rises through zero and ε₂, with the free electrons' part, is 0.10.", "For light polarised along c, the ε₂ of the transitions between bands is already over 1 at 0.3 eV, the lowest energy that is looked at, so no onset is given. A clear window, in which it stays under 1 just above the plasmon, is looked for only where the plasmon lies under 5 eV.", "At 633 nm, depending on the polarisation, it reflects 87% along a, 83% along b and 84% along c, a contrast of 4 points.", "The absorption of a small sphere of it in water has no strong, clear peak between 0.5 and 5 eV, but rises to 407 μm² per μm³ by 5 eV. The sphere's plasmon needs ε₁ near −3.5 and a small ε₂.", "The remaining notes are on the crystal's structure and ground state.", "Learned potentials relaxed some other structures of this formula and put them higher, and DFT didn't calculate them, so one may still be lower."]}, "run_times": {"this_property": ["r²SCAN single point with independent-particle optics (16 atoms, 180 k-points, 90-point k-mesh for the optics, 189 bands, k·p interpolation between the k-points): 37 s on 16 vCPUs (AMD EPYC)."]}}